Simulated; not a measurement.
{"formula": "TaPd2Se3", "space_group": "P2_1/m", "property": "relaxed structure and formation energy", "method": {"name": "r²SCAN+rVV10", "program": "dft", "known_error": "On layered crystals in our tests, it missed measured formation enthalpies by 0.08 eV per atom and volumes by 1.9% on average. Its competing phases and elements may have used any of our builds. Put on one zero, their energies agreed within 0.13 meV per atom in nine of ten, but about one magnetic run in fifty ended in another state."}, "notes": ["A learned potential took the relaxation's first steps, and DFT finished it. No distortion of lower symmetry was looked for, except any that an order of spins or orbitals brings, so the crystal may be unstable against one.", "The values with spin–orbit coupling rest on a further run, with no atom moved. All the others leave it out.", "The hull is built from a list of measured and predicted phases of these elements, in the same method. Most of those were relaxed by a learned potential and then loosely by DFT, which in a few left the potential's cell as it was.", "In our tests the cohesive energies of 22 transition metals missed by 0.4 eV per atom on average, and a compound carries its elements' errors in proportion.", "The states at the Fermi level are averaged over about 0.1 eV.", "A label such as Pd1 counts that element's sites, in the structure's order.", "The formation energy is relative to fcc Pd (ferromagnetic in r²SCAN+rVV10, unlike the real metal; the moments lower that metal by about 10 meV per Pd atom), bcc Ta and trigonal Se.", "Our list of phases has no other structure of this formula, so none was compared."], "values": {"formation_energy_eV_per_atom": -0.556, "energy_above_hull_meV_per_atom": 101, "cohesive_energy_eV_per_atom": 4.78, "band_gap_eV": 0.0, "states_at_fermi_level_per_eV_per_atom": 0.42, "unenhanced_sommerfeld_coefficient_mJ_per_K2_per_mol_of_atoms": 0.98, "density_g_per_cm3": 8.32, "volume_Å3_per_atom": 20.99, "magnetic_order": "none", "formation_energy_with_spin_orbit_eV_per_atom": -0.552, "band_gap_with_spin_orbit_eV": 0.0, "states_at_fermi_level_with_spin_orbit_per_eV_per_atom": 0.42, "dimensions_of_bonding": 2, "is_polar": false, "nearest_neighbours_Å": {"Pd–Se": 2.46, "Ta–Se": 2.54}, "neighbours": {"Pd1": "4 Se (1 at 2.54, 2 at 2.57 and 1 at 2.92 Å), 2 Pd at 2.71 Å and 3 Ta (1 at 2.79 and 2 at 2.88 Å)", "Pd2": "4 Se (2 at 2.46, 1 at 2.54 and 1 at 2.73 Å), 2 Pd at 2.82 Å and 2 Ta at 2.86 Å [PdSe₄ tetrahedron, uneven bonds, angles 93 to 114°]", "Ta": "5 Se (1 at 2.54, 2 at 2.64 and 2 at 2.65 Å), 5 Pd (1 at 2.79, 2 at 2.86 and 2 at 2.88 Å) and 2 Ta at 3.56 Å", "Se1": "3 Pd (2 at 2.46 and 1 at 2.73 Å) and 1 Ta at 2.54 Å", "Se2": "3 Pd (2 at 2.57 and 1 at 2.92 Å) and 2 Ta at 2.65 Å", "Se3": "2 Pd at 2.54 Å and 2 Ta at 2.64 Å"}, "lowest_mixture_of_other_formulas": [{"formula": "Ta2Pd3Se8", "space_group": "Pbam", "share_of_atoms": 0.75, "formation_energy_eV_per_atom": -0.7, "structure_is_from": "the Materials Project"}, {"formula": "TaPd5", "space_group": "Cmmm", "share_of_atoms": 0.192, "formation_energy_eV_per_atom": -0.406, "structure_is_from": "Alexandria"}, {"formula": "TaSe2", "space_group": "P6_3/mmc", "share_of_atoms": 0.058, "formation_energy_eV_per_atom": -0.938, "structure_is_from": "the Materials Project"}], "energy_above_that_mixture_meV_per_atom": 101}, "structure": {"cell": {"a": 7.22, "b": 3.562, "c": 9.925, "beta": 99.38}, "sites": [["Pd", "2e", 0.0778, 0.25, 0.4232], ["Pd", "2e", 0.6113, 0.25, 0.0889], ["Ta", "2e", 0.2121, 0.25, 0.7035], ["Se", "2e", 0.5572, 0.25, 0.8102], ["Se", "2e", 0.688, 0.25, 0.4687], ["Se", "2e", 0.9644, 0.25, 0.1668]], "relaxed_in": "r²SCAN+rVV10", "before_relaxation": {"source": "a calculated one from the Alexandria database", "space_group": "P2_1/m", "cell": {"a": 7.617, "b": 3.591, "c": 10.359, "beta": 102.96}, "sites": [["Pd", "2e", 0.0739, 0.25, 0.4282], ["Pd", "2e", 0.6061, 0.25, 0.0908], ["Ta", "2e", 0.2163, 0.25, 0.7009], ["Se", "2e", 0.5512, 0.25, 0.8147], ["Se", "2e", 0.6925, 0.25, 0.4652], ["Se", "2e", 0.9481, 0.25, 0.1774]]}}, "notes_on_the_results": {"notes": ["Through its 4 Se, Pd1 shares edges with 2 Pd and 3 Ta, and corners with 3 Pd (Pd–Se–Pd 88 to 117°) and 2 Ta. Through its 4 Se, Pd2 shares edges with 2 Pd and 2 Ta, and corners with 3 Pd (Pd–Se–Pd 93 to 117°) and 1 Ta. Through its 5 Se, Ta shares edges with 5 Pd and 2 Ta, and corners with 3 Pd.", "The strongest bonds, judged by their lengths, form layers, and the shortest contact between those is Se–Se at 3.39 Å.", "No lower state came from starting with parallel or opposed spins."]}, "run_times": {"relaxation_and_ground_state": ["The learned potential PET-MAD, first guess at the structure, which DFT may not use (12 atoms): 14 s on 4 vCPUs (AMD EPYC).", "r²SCAN+rVV10 single point (12 atoms, 36 k-points, spin-polarised): 51 s on 4 vCPUs (Intel Xeon).", "r²SCAN+rVV10 single point, 11 runs (light settings): from 5 s (12 atoms, 144 k-points) to 44 s (24 atoms, 72 k-points, spin-polarised) on 16 vCPUs (Intel Xeon), summing to 4.0 min.", "r²SCAN+rVV10 relaxation, 2 runs (12 atoms): 33 s (140 k-points, 11 steps) and 39 s (360 k-points, 5 steps) on 16 vCPUs (Intel Xeon).", "r²SCAN+rVV10 single point with band energies (12 atoms, 168 k-points, bands at 266 k-points): 20 s on 16 vCPUs (Intel Xeon).", "r²SCAN+rVV10 single point with density of states (12 atoms, 72 k-points, 576-point k-mesh for the density of states): 14 s on 16 vCPUs (Intel Xeon).", "r²SCAN+rVV10+SOC single point with density of states (12 atoms, 72 k-points, 576-point k-mesh for the density of states): 63 s on 16 vCPUs (Intel Xeon).", "Together these used 1.9 vCPU-hours."]}}